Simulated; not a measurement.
{"formula": "TlZnAlF6", "space_group": "Imma", "property": "relaxed structure and formation energy", "method": {"name": "r²SCAN", "program": "our DFT code", "known_error": "On oxides and halides in our tests, it missed measured formation enthalpies by 0.07 eV per atom and volumes by 1% on average. Its competing phases and elements may have used any of our builds. Put on one zero, their energies agreed within 0.13 meV per atom in nine of ten, but about one magnetic run in fifty ended in another state."}, "notes": ["A learned potential took the relaxation's first steps, and DFT finished it. No distortion of lower symmetry was looked for, except any that an order of spins or orbitals brings, so the crystal may be unstable against one.", "The values with spin–orbit coupling rest on a further run, with no atom moved. All the others leave it out. In our tests on six compounds, our DFT code and VASP differed by 0.01 eV per atom on average in the coupling's effect on the formation energy.", "The hull is built from a list of measured and predicted phases of these elements, in the same method. Most of those were relaxed by a learned potential and then loosely by DFT, which in a few left the potential's cell as it was.", "Without spin–orbit coupling, which lowers free atoms of Tl, Pb, Bi and Po, the cohesive energy is too high.", "A label such as F1 counts that element's sites, in the structure's order.", "The formation energy is relative to hcp Tl, hcp Zn, fcc Al and F₂ molecules.", "Without spin–orbit coupling, the gap in r²SCAN of a halide of Tl or Pb is typically about 10% too narrow.", "With spin–orbit coupling a gap in r²SCAN is usually too narrow, so it needn't be nearer the real one than the gap without."], "structure": {"cell": {"a": 7.049, "b": 7.113, "c": 10.027}, "sites": [["Tl", "4e", 0, 0.25, 0.6374], ["Zn", "4a", 0, 0, 0], ["Al", "4c", 0.25, 0.25, 0.25], ["F", "4e", 0, 0.25, 0.2928], ["F", "4e", 0, 0.25, 0.9104], ["F", "16j", 0.2133, 0.0703, 0.1274]], "relaxed_in": "r²SCAN", "before_relaxation": {"source": "a calculated one from the Alexandria database", "space_group": "Imma", "cell": {"a": 7.161, "b": 7.246, "c": 10.21}, "sites": [["Tl", "4e", 0, 0.25, 0.6364], ["Zn", "4a", 0, 0, 0], ["Al", "4c", 0.25, 0.25, 0.25], ["F", "4e", 0, 0.25, 0.2917], ["F", "4e", 0, 0.25, 0.9107], ["F", "16j", 0.2144, 0.0713, 0.1278]]}}, "values": {"formation_energy_eV_per_atom": -3.047, "energy_above_hull_meV_per_atom": 8, "cohesive_energy_eV_per_atom": 4.43, "band_gap_eV": 5.18, "gap_is_direct": false, "least_direct_gap_eV": 5.29, "density_g_per_cm3": 5.43, "volume_Å3_per_atom": 13.97, "magnetic_order": "none", "formation_energy_with_spin_orbit_eV_per_atom": -3.023, "band_gap_with_spin_orbit_eV": 4.84, "least_direct_gap_with_spin_orbit_eV": 4.96, "dimensions_of_bonding": 3, "is_polar": false, "nearest_neighbours_Å": {"Al–F": 1.79, "Zn–F": 1.99, "Tl–F": 2.74}, "neighbours": {"Tl": "5 F (1 at 2.74 and 4 at 3.05 Å) [TlF₅ square pyramid; 3 more F at 3.46 to 3.56 Å]", "Zn": "6 F (2 at 1.99 and 4 at 2.04 Å) [ZnF₆ octahedron, angles 85 to 95°]", "Al": "6 F (4 at 1.79 and 2 at 1.81 Å) [AlF₆ octahedron]", "F1": "2 Al at 1.81 Å (153° apart)", "F2": "2 Zn at 1.99 Å (126° apart) and 1 Tl at 2.74 Å", "F3": "1 Al at 1.79 Å, 1 Zn at 2.04 Å (Al–F–Zn 135°) and 1 Tl at 3.05 Å"}, "shortest_distances_of_other_pairs_Å": {"Al–Al": 3.52, "Zn–Al": 3.54, "Zn–Zn": 3.56}, "lowest_mixture_of_other_formulas": [{"formula": "TlAlF4", "space_group": "C2/c", "share_of_atoms": 0.667, "formation_energy_eV_per_atom": -3.263, "structure_is_from": "the Materials Project"}, {"formula": "ZnF2", "space_group": "P4_2/mnm", "share_of_atoms": 0.333, "formation_energy_eV_per_atom": -2.591, "structure_is_from": "the Materials Project"}], "energy_above_that_mixture_meV_per_atom": -8}, "notes_on_the_results": {"notes": ["Through its 5 F, Tl shares corners with 6 Zn and 4 Al. Through its 6 F, Zn shares corners with 6 Tl, 2 Zn (Zn–F–Zn 126°) and 4 Al. Through its 6 F, Al shares corners with 4 Tl, 4 Zn and 2 Al (Al–F–Al 153°).", "The crystal lies 8 meV per atom above another structure of this formula, one built by analogy with a form of CsZnAlF₆, in space group Pnma. That structure has a formation energy of −3.055 eV per atom and 13.4 Å³ per atom, and is listed with 36 atoms in its primitive cell. On its own mesh of k-points, that structure's gap is 5.7 eV in r²SCAN.", "No moments survive from a start with parallel spins.", "The band gap is indirect, from Γ to a point near k = (0.67, 0, 0). The least direct gap lies at a point near k = (0.64, 0, 0.21). Here k is in the reciprocal axes of the conventional cell."]}, "run_times": {"relaxation_and_ground_state": ["The learned potential PET-MAD, first guess at the structure, which DFT may not use (18 atoms): 20 s on 4 vCPUs (AMD EPYC).", "Our DFT code, r²SCAN single point, 2 runs (18 atoms): 12 s (48 k-points, spin-polarised) and 13 s (3×3×3 k-mesh) on 4 vCPUs (Intel Xeon).", "Our DFT code, r²SCAN relaxation, 2 runs (18 atoms): 10 s (144 k-points, 2 steps) and 11 s (48 k-points, 6 steps) on 16 vCPUs (Intel Xeon).", "Our DFT code, r²SCAN single point with band energies, 2 runs (18 atoms, 48 k-points): 10 s (bands at 44 k-points) and 11 s (bands at 55 k-points) on 16 vCPUs (Intel Xeon).", "Our DFT code, r²SCAN+SOC single point with band energies, 2 runs (18 atoms, 3×3×3 k-mesh): 7 s (with a search for the band edges over many further k-points) and 12 s (bands at 13 k-points) on 16 vCPUs.", "Together these used 19 vCPU-minutes."]}}